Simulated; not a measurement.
{"formula": "Li7TaO6", "space_group": "R3", "property": "point defect", "of": {"defect": "W on Ta's site"}, "method": {"name": "HSE06 supercell at one k-point, with the atoms held where r²SCAN left them after a search in PBEsol, and corrected for its size", "program": "VASP 6.6.1, with our DFT code for the band gap and the permittivities, and pydefect 0.10.1 for the correction", "known_error": "Twenty donors' levels were 0.13 eV from measured ones on average, but the eight deeper than 0.1 eV were 0.3 off and the worst 1.2."}, "notes": ["Charges from +1 to −3 were calculated, in a supercell of 84 atoms whose images lie 9.7 Å apart. There, at one mean-value k-point, away from Γ, VASP relaxed 19 defect structures with PBEsol, and then, with r²SCAN, the best at each charge that the defect held. A relaxation stops, often at its first step in the second functional, once it is predicted to gain under 4 meV more in the first or 8 meV in the second, and that gain is counted. One that runs out of steps may have up to 50 meV left. The size correction (after Kumagai and Oba) uses a static permittivity of 11.4 to 14.2 by axis.", "Where W has a partly filled d or f shell, its levels are less sure, since its structures and spins are r²SCAN's, and a hybrid too can misplace such a shell.", "Each charge's spin was chosen in PBEsol, at a k-point that splits degenerate levels, so a higher one may be the true one. Only the nearest neighbours are listed, so longer bonds may be left out.", "The remaining notes are on the crystal's structure and ground state.", "In a wide-gap oxide of Ti, V, Nb, Ta, Mo or W, the gap in r²SCAN is typically 0 to 15% below the measured edge of absorption, by our tests."], "caution": "Some of these results are doubtful; see the notes after them.", "structure": {"cell": {"a": 5.516, "c": 14.574}, "sites": [["Li", "3a", 0, 0, 0], ["Li", "9b", 0.0059, 0.3893, 0.4619], ["Li", "9b", 0.0163, 0.7291, 0.564], ["Ta", "3a", 0, 0, 0.3475], ["O", "9b", 0.0487, 0.6766, 0.0949], ["O", "9b", 0.0555, 0.3539, 0.932]], "relaxed_in": "r²SCAN", "starting_structure": "a calculated one from the Materials Project"}, "values": {"host_band_gap_eV": 6.1, "stable_charges": [1, 0, -1, -2], "transition_levels": [{"charges": "+1/0", "above_valence_band_eV": 3.74, "below_conduction_band_eV": 2.36}, {"charges": "0/-1", "above_valence_band_eV": 4.67, "below_conduction_band_eV": 1.42}, {"charges": "-1/-2", "above_valence_band_eV": 5.79, "below_conduction_band_eV": 0.31}]}, "ground_state": {"method": "r²SCAN", "program": "our DFT code", "energy_above_hull_meV_per_atom": 35, "magnetic_order": "none"}, "notes_on_the_results": {"notes": ["VASP then ran HSE06 on four of the defect's structures and on the perfect cell, with the atoms held. Those are the states that were stable in r²SCAN or might become so, and the hybrid hasn't tested any other charge. The valence-band top is the perfect cell's highest level, moved by r²SCAN's step from its k-point to the true top, and the gap of 6.1 eV is HSE06's by our DFT code. These values leave out spin–orbit coupling, which narrows the ground state's gap by 0.05 eV.", "As the Fermi level rises through the gap, the defect's charge goes from +1 to 0, then −1, then −2. (+1/0) lies 3.74 eV above the valence-band top and 2.36 eV below the conduction-band bottom. (0/−1) lies 4.67 eV above the valence-band top and 1.42 eV below the conduction-band bottom. (−1/−2) lies 5.79 eV above the valence-band top and 0.31 eV below the conduction-band bottom.", "Counting from the valence-band top, the study from r²SCAN's energies, in the same gap, has (+1/0) at 3.91 eV; (0/−1) at 4.79 eV; (−1/−2) at 5.89 eV.", "At a charge of +1, it has 6 O at 1.92 to 1.95 Å, where Ta had 6 O at 1.98 to 2.03 Å. At a charge of 0, with one unpaired electron and 85% of the atoms' spin on one W, it has 6 O at 1.94 to 2.05 Å, where Ta had 6 O at 1.98 to 2.03 Å. At a charge of −1, with two unpaired electrons and 89% of the atoms' spin on one W, it has 6 O at 2.04 to 2.09 Å, where Ta had 6 O at 1.98 to 2.03 Å. At a charge of −2, with three unpaired electrons and 90% of the atoms' spin on one W, it has 6 O at 2.11 to 2.15 Å and 3 Li at 2.56 Å, where Ta had 6 O at 1.98 to 2.03 Å and 3 Li at 2.68 Å.", "In the study in r²SCAN, the last electron at a charge of −2 is bound hardly more deeply, if at all, than one that traps itself in the perfect crystal, which gains 0.88 eV with its self-interaction avoided. So it may belong or pass to the host, and that charge may not be stable. In such a compound of Ta, HSE06's gap may be too wide as well as too narrow, and the levels' depths err with it."]}, "run_times": {"this_property": ["Our DFT code, HSE06 single point with band energies (14 atoms, 50 k-points, bands at 4 k-points): 29 s on 16 vCPUs (AMD EPYC).", "Our DFT code, r²SCAN single point with band energies (14 atoms, 196 k-points, bands at 4 k-points): 10 s on 4 vCPUs (AMD EPYC).", "Our DFT code, r²SCAN DFPT Γ-point phonons, permittivity and Born charges with their ground state (14 atoms, 4×4×4 k-mesh, further k-points of its own for the field's response): 13 s on 16 vCPUs (AMD EPYC).", "pydefect, finite-size charge corrections, 24 runs: 1 to 3 s each on 4 vCPUs, summing to 55 s.", "Its runs, timed or not, include those on the perfect crystal, and the semilocal search for the defect's structures."]}}